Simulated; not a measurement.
{"material": "amorphous Ta₀.₆Sc₀.₄O₂.₁ on 4H-SiC", "family": "amorphous insulators on GaN and silicon carbide", "design": {"channel": "4H-SiC", "host": "Ta", "guest": "Sc", "share": 0.4, "nitrogen": 0}, "what": "one periodic stack of amorphous Ta₀.₆Sc₀.₄O₂.₁ and 4H-SiC(0001), with two interfaces", "formula": "Sc12Ta18C120H24O75Si120", "method": "Quenched from the melt with the learned potential PET-MAD, and partly relaxed in r²SCAN with the channel's inner planes held. The barriers use this stack's line-up, HSE06 edges for the channel, and dielectric-dependent PBE0 edges for the vibrating glass. The channel is two mirrored halves, whose backs are capped with hydrogen and face each other across a gap.", "check_against_measurements": {"summary": "Barriers for holes were compared with 18 photoemission values from three groups, mostly of simple oxides on GaN. A change of insulator within one group's values was 0.63 eV off, against 1.03 eV for predicting no change, but among the metal oxides alone it was hardly better than predicting no change. Barriers for electrons failed the same check (1.6 eV off, no better than no change), and oxynitrides, the interface's own dipole and the other properties are unchecked.", "properties": {"barrier for holes": {"bar": "missed, with an error in a change of 0.63 eV, where 0.5 was allowed and predicting no change gives 1.03", "least_change_taken_as_resolved": "0.65 eV"}}, "failed": {"barrier for electrons": "an error in a change of 1.63 eV, against a bar of 0.50 and 1.60 for predicting no change"}}, "known_limit": "Against 12 measured cases on GaN and SiC, ten of this method's conduction edges were within about 0.8 eV, as often high as low. MgO's was about 3 eV too low, and that of an oxide of Al and Ti 1.5 eV too high. So a change in the barrier for electrons between insulators was no better than predicting none.", "caveats": ["By our own rule, a cell is partly crystallised if its cations' strongest Bragg peak is over half a perfect crystal's. Glassy ones have 0.15 to 0.4 of it, and some lie between.", "The hybrid's gaps of these glasses can miss those of real films by about 2 eV either way. Silica's is 9.9 eV against a measured 8.9 (Afanas'ev and Stesmans, 2000), and MgO's barriers on GaN are 2.3 eV for holes and 0.1 for electrons, against a measured 1.2 and 2.8 (Supardan and colleagues, 2019)."], "quench_ps": 14.1, "partly_crystallised": false, "strongest_bragg_peak_of_the_cations": 0.251, "barriers_ev": {"electrons": 1.029, "holes": 1.719}, "r2scan_gap_at_one_k_point_ev": 2.575, "largest_force_left_ev_angstrom": 0.077, "structure_from_learned_potential": {"lattice_angstrom": [[9.228, 5.328, 0.0], [-9.228, 5.328, 0.0], [0.0, 0.0, 45.876]], "sites_fractional": [["Si", 0.9977, 0.5025, 0.5979], ["Si", 0.1654, 0.8366, 0.5971], ["Si", 0.0012, 0.0034, 0.5963], ["Si", 0.1665, 0.336, 0.5985], ["Si", 0.3345, 0.672, 0.5983], ["Si", 0.3335, 0.1711, 0.5986], ["Si", 0.5006, 0.5018, 0.5987], ["Si", 0.6678, 0.8365, 0.5961], ["Si", 0.5021, 0.0015, 0.5979], ["Si", 0.6689, 0.3383, 0.598], ["Si", 0.8342, 0.6709, 0.5973], ["Si", 0.8353, 0.1708, 0.5954], ["C", 0.1662, 0.669, 0.5845], ["C", 0.3346, 0.0034, 0.5848], ["C", 0.1675, 0.1693, 0.5837], ["C", 0.3342, 0.5035, 0.585], ["C", 0.5012, 0.8356, 0.5833], ["C", 0.5007, 0.3354, 0.5844], ["C", 0.6667, 0.6686, 0.5839], ["C", 0.8345, 0.0025, 0.5829], ["C", 0.667, 0.1705, 0.584], ["C", 0.833, 0.5038, 0.5836], ["C", 0.9995, 0.8361, 0.5831], ["C", 0.0015, 0.3382, 0.5837], ["Si", 0.1665, 0.6668, 0.5429], ["Si", 0.3336, 0.0008, 0.543], ["Si", 0.167, 0.1672, 0.5426], ["Si", 0.3336, 0.5007, 0.5433], ["Si", 0.4999, 0.8334, 0.5424], ["Si", 0.5, 0.3336, 0.543], ["Si", 0.6663, 0.6666, 0.5426], ["Si", 0.8336, 0.0002, 0.542], ["Si", 0.6663, 0.1674, 0.5426], ["Si", 0.8331, 0.5006, 0.5426], ["Si", 0.9998, 0.8337, 0.5422], ["Si", 0.0006, 0.3346, 0.5426], ["C", 0.1667, 0.5, 0.5289], ["C", 0.3333, 0.8333, 0.5289], ["C", 0.1667, 1.0, 0.5289], ["C", 0.3333, 0.3333, 0.5289], ["C", 0.5, 0.6667, 0.5289], ["C", 0.5, 0.1667, 0.5289], ["C", 0.6667, 0.5, 0.5289], ["C", 0.8333, 0.8333, 0.5289], ["C", 0.6667, 1.0, 0.5289], ["C", 0.8333, 0.3333, 0.5289], ["C", 0.0, 0.6667, 0.5289], ["C", 0.0, 0.1667, 0.5289], ["Si", 0.1667, 0.5, 0.4876], ["Si", 0.3333, 0.8333, 0.4876], ["Si", 0.1667, 1.0, 0.4876], ["Si", 0.3333, 0.3333, 0.4876], ["Si", 0.5, 0.6667, 0.4876], ["Si", 0.5, 0.1667, 0.4876], ["Si", 0.6667, 0.5, 0.4876], ["Si", 0.8333, 0.8333, 0.4876], ["Si", 0.6667, 1.0, 0.4876], ["Si", 0.8333, 0.3333, 0.4876], ["Si", 0.0, 0.6667, 0.4876], ["Si", 0.0, 0.1667, 0.4876], ["C", 0.1667, 0.6667, 0.4738], ["C", 0.3333, 0.0, 0.4738], ["C", 0.1667, 0.1667, 0.4738], ["C", 0.3333, 0.5, 0.4738], ["C", 0.5, 0.8333, 0.4738], ["C", 0.5, 0.3333, 0.4738], ["C", 0.6667, 0.6667, 0.4738], ["C", 0.8333, 0.0, 0.4738], ["C", 0.6667, 0.1667, 0.4738], ["C", 0.8333, 0.5, 0.4738], ["C", 0.0, 0.8333, 0.4738], ["C", 0.0, 0.3333, 0.4738], ["Si", 0.1667, 0.6667, 0.4327], ["Si", 0.3333, 0.0, 0.4327], ["Si", 0.1667, 0.1667, 0.4327], ["Si", 0.3333, 0.5, 0.4327], ["Si", 0.5, 0.8333, 0.4327], ["Si", 0.5, 0.3333, 0.4327], ["Si", 0.6667, 0.6667, 0.4327], ["Si", 0.8333, 0.0, 0.4327], ["Si", 0.6667, 0.1667, 0.4327], ["Si", 0.8333, 0.5, 0.4327], ["Si", 0.0, 0.8333, 0.4327], ["Si", 0.0, 0.3333, 0.4327], ["C", 1.0, 0.5, 0.4191], ["C", 0.1667, 0.8333, 0.4191], ["C", 0.0, 0.0, 0.4191], ["C", 0.1667, 0.3333, 0.4191], ["C", 0.3333, 0.6667, 0.4191], ["C", 0.3333, 0.1667, 0.4191], ["C", 0.5, 0.5, 0.4191], ["C", 0.6667, 0.8333, 0.4191], ["C", 0.5, 1.0, 0.4191], ["C", 0.6667, 0.3333, 0.4191], ["C", 0.8333, 0.6667, 0.4191], ["C", 0.8333, 0.1667, 0.4191], ["Si", 1.0, 0.5, 0.3778], ["Si", 0.1667, 0.8333, 0.3778], ["Si", 0.0, 0.0, 0.3778], ["Si", 0.1667, 0.3333, 0.3778], ["Si", 0.3333, 0.6667, 0.3778], ["Si", 0.3333, 0.1667, 0.3778], ["Si", 0.5, 0.5, 0.3778], ["Si", 0.6667, 0.8333, 0.3778], ["Si", 0.5, 1.0, 0.3778], ["Si", 0.6667, 0.3333, 0.3778], ["Si", 0.8333, 0.6667, 0.3778], ["Si", 0.8333, 0.1667, 0.3778], ["C", 0.1667, 0.6667, 0.3641], ["C", 0.3333, 0.0, 0.3641], ["C", 0.1667, 0.1667, 0.3641], ["C", 0.3333, 0.5, 0.3641], ["C", 0.5, 0.8333, 0.3641], ["C", 0.5, 0.3333, 0.3641], ["C", 0.6667, 0.6667, 0.3641], ["C", 0.8333, 0.0, 0.3641], ["C", 0.6667, 0.1667, 0.3641], ["C", 0.8333, 0.5, 0.3641], ["C", 0.0, 0.8333, 0.3641], ["C", 0.0, 0.3333, 0.3641], ["H", 0.1667, 0.6667, 0.3408], ["H", 0.3333, 0.0, 0.3408], ["H", 0.1667, 0.1667, 0.3408], ["H", 0.3333, 0.5, 0.3408], ["H", 0.5, 0.8333, 0.3408], ["H", 0.5, 0.3333, 0.3408], ["H", 0.6667, 0.6667, 0.3408], ["H", 0.8333, 0.0, 0.3408], ["H", 0.6667, 0.1667, 0.3408], ["H", 0.8333, 0.5, 0.3408], ["H", 0.0, 0.8333, 0.3408], ["H", 0.0, 0.3333, 0.3408], ["Si", 0.0014, 0.5056, 0.9997], ["Si", 0.17, 0.8388, 0.0022], ["Si", 0.9968, 0.9989, 0.9981], ["Si", 0.1668, 0.3329, 0.9997], ["Si", 0.3348, 0.6667, 0.9993], ["Si", 0.3321, 0.172, 0.9991], ["Si", 0.5015, 0.5033, 0.0021], ["Si", 0.6673, 0.8334, 0.999], ["Si", 0.5018, 0.0027, 0.0001], ["Si", 0.6682, 0.3382, 0.0015], ["Si", 0.8365, 0.6685, 0.0007], ["Si", 0.8328, 0.1727, 0.0], ["C", 0.169, 0.6697, 0.0136], ["C", 0.3366, 0.0061, 0.0131], ["C", 0.1636, 0.1649, 0.0131], ["C", 0.3322, 0.5, 0.014], ["C", 0.5015, 0.8353, 0.0129], ["C", 0.4997, 0.3346, 0.014], ["C", 0.6702, 0.6704, 0.0142], ["C", 0.8327, 0.0029, 0.0123], ["C", 0.6661, 0.1695, 0.0142], ["C", 0.8351, 0.5024, 0.0143], ["C", 0.0011, 0.8364, 0.014], ["C", 0.0016, 0.3378, 0.0127], ["Si", 0.167, 0.6667, 0.0549], ["Si", 0.3342, 0.0016, 0.0548], ["Si", 0.1658, 0.1659, 0.0545], ["Si", 0.3327, 0.4998, 0.055], ["Si", 0.5005, 0.8336, 0.0545], ["Si", 0.4996, 0.3331, 0.0551], ["Si", 0.6676, 0.6677, 0.0551], ["Si", 0.8333, 0.0004, 0.0543], ["Si", 0.6664, 0.1669, 0.0551], ["Si", 0.8338, 0.5005, 0.0552], ["Si", 1.0, 0.8342, 0.055], ["Si", 0.0004, 0.3343, 0.0545], ["C", 0.1667, 0.5, 0.0685], ["C", 0.3333, 0.8333, 0.0685], ["C", 0.1667, 1.0, 0.0685], ["C", 0.3333, 0.3333, 0.0685], ["C", 0.5, 0.6667, 0.0685], ["C", 0.5, 0.1667, 0.0685], ["C", 0.6667, 0.5, 0.0685], ["C", 0.8333, 0.8333, 0.0685], ["C", 0.6667, 1.0, 0.0685], ["C", 0.8333, 0.3333, 0.0685], ["C", 0.0, 0.6667, 0.0685], ["C", 0.0, 0.1667, 0.0685], ["Si", 0.1667, 0.5, 0.1098], ["Si", 0.3333, 0.8333, 0.1098], ["Si", 0.1667, 1.0, 0.1098], ["Si", 0.3333, 0.3333, 0.1098], ["Si", 0.5, 0.6667, 0.1098], ["Si", 0.5, 0.1667, 0.1098], ["Si", 0.6667, 0.5, 0.1098], ["Si", 0.8333, 0.8333, 0.1098], ["Si", 0.6667, 1.0, 0.1098], ["Si", 0.8333, 0.3333, 0.1098], ["Si", 0.0, 0.6667, 0.1098], ["Si", 0.0, 0.1667, 0.1098], ["C", 0.1667, 0.6667, 0.1235], ["C", 0.3333, 0.0, 0.1235], ["C", 0.1667, 0.1667, 0.1235], ["C", 0.3333, 0.5, 0.1235], ["C", 0.5, 0.8333, 0.1235], ["C", 0.5, 0.3333, 0.1235], ["C", 0.6667, 0.6667, 0.1235], ["C", 0.8333, 0.0, 0.1235], ["C", 0.6667, 0.1667, 0.1235], ["C", 0.8333, 0.5, 0.1235], ["C", 0.0, 0.8333, 0.1235], ["C", 0.0, 0.3333, 0.1235], ["Si", 0.1667, 0.6667, 0.1647], ["Si", 0.3333, 0.0, 0.1647], ["Si", 0.1667, 0.1667, 0.1647], ["Si", 0.3333, 0.5, 0.1647], ["Si", 0.5, 0.8333, 0.1647], ["Si", 0.5, 0.3333, 0.1647], ["Si", 0.6667, 0.6667, 0.1647], ["Si", 0.8333, 0.0, 0.1647], ["Si", 0.6667, 0.1667, 0.1647], ["Si", 0.8333, 0.5, 0.1647], ["Si", 0.0, 0.8333, 0.1647], ["Si", 0.0, 0.3333, 0.1647], ["C", 1.0, 0.5, 0.1783], ["C", 0.1667, 0.8333, 0.1783], ["C", 0.0, 0.0, 0.1783], ["C", 0.1667, 0.3333, 0.1783], ["C", 0.3333, 0.6667, 0.1783], ["C", 0.3333, 0.1667, 0.1783], ["C", 0.5, 0.5, 0.1783], ["C", 0.6667, 0.8333, 0.1783], ["C", 0.5, 1.0, 0.1783], ["C", 0.6667, 0.3333, 0.1783], ["C", 0.8333, 0.6667, 0.1783], ["C", 0.8333, 0.1667, 0.1783], ["Si", 1.0, 0.5, 0.2195], ["Si", 0.1667, 0.8333, 0.2195], ["Si", 0.0, 0.0, 0.2195], ["Si", 0.1667, 0.3333, 0.2195], ["Si", 0.3333, 0.6667, 0.2195], ["Si", 0.3333, 0.1667, 0.2195], ["Si", 0.5, 0.5, 0.2195], ["Si", 0.6667, 0.8333, 0.2195], ["Si", 0.5, 1.0, 0.2195], ["Si", 0.6667, 0.3333, 0.2195], ["Si", 0.8333, 0.6667, 0.2195], ["Si", 0.8333, 0.1667, 0.2195], ["C", 0.1667, 0.6667, 0.2333], ["C", 0.3333, 0.0, 0.2333], ["C", 0.1667, 0.1667, 0.2333], ["C", 0.3333, 0.5, 0.2333], ["C", 0.5, 0.8333, 0.2333], ["C", 0.5, 0.3333, 0.2333], ["C", 0.6667, 0.6667, 0.2333], ["C", 0.8333, 0.0, 0.2333], ["C", 0.6667, 0.1667, 0.2333], ["C", 0.8333, 0.5, 0.2333], ["C", 0.0, 0.8333, 0.2333], ["C", 0.0, 0.3333, 0.2333], ["H", 0.1667, 0.6667, 0.2566], ["H", 0.3333, 0.0, 0.2566], ["H", 0.1667, 0.1667, 0.2566], ["H", 0.3333, 0.5, 0.2566], ["H", 0.5, 0.8333, 0.2566], ["H", 0.5, 0.3333, 0.2566], ["H", 0.6667, 0.6667, 0.2566], ["H", 0.8333, 0.0, 0.2566], ["H", 0.6667, 0.1667, 0.2566], ["H", 0.8333, 0.5, 0.2566], ["H", 0.0, 0.8333, 0.2566], ["H", 0.0, 0.3333, 0.2566], ["Sc", 0.6739, 0.168, 0.7109], ["O", 0.8397, 0.6806, 0.6335], ["O", 0.1494, 0.9962, 0.6833], ["O", 0.1461, 0.8406, 0.6325], ["O", 0.2857, 0.2858, 0.7992], ["Sc", 0.4999, 0.3175, 0.6637], ["O", 0.3977, 0.7584, 0.8406], ["O", 0.1725, 0.844, 0.9659], ["O", 0.0845, 0.2399, 0.9069], ["Ta", 0.0175, 0.8392, 0.6614], ["O", 0.7955, 0.9245, 0.906], ["O", 0.2661, 0.1192, 0.9056], ["O", 0.6795, 0.5031, 0.679], ["O", 0.1749, 0.6948, 0.9136], ["Ta", 0.5426, 0.7215, 0.7532], ["O", 0.1537, 0.5177, 0.8697], ["O", 0.8514, 0.1549, 0.7306], ["O", 0.3503, 0.1246, 0.8417], ["O", 0.3444, 0.8682, 0.687], ["O", 0.8445, 0.8544, 0.678], ["O", 0.6686, 0.0043, 0.6805], ["O", 0.9078, 0.2479, 0.791], ["O", 0.6778, 0.3498, 0.6341], ["Ta", 0.4588, 0.8379, 0.6628], ["O", 0.1833, 0.8518, 0.7368], ["O", 0.8176, 0.1883, 0.9647], ["O", 0.0306, 0.5301, 0.7505], ["O", 0.9763, 0.4982, 0.6333], ["Ta", 0.5419, 0.1879, 0.7696], ["Sc", 0.3231, 0.9238, 0.8202], ["Ta", 0.2061, 0.7115, 0.7536], ["Ta", 0.2315, 0.2434, 0.9325], ["O", 0.5132, 0.0149, 0.9636], ["Ta", 0.1018, 0.3177, 0.8692], ["O", 0.7199, 0.1228, 0.909], ["Ta", 0.2787, 0.722, 0.876], ["O", 0.5096, 0.5098, 0.967], ["O", 0.6825, 0.906, 0.8439], ["Sc", 0.3274, 0.3496, 0.7329], ["O", 0.5361, 0.5579, 0.8337], ["Sc", 0.4778, 0.6527, 0.9362], ["O", 0.5066, 0.9909, 0.633], ["Sc", 0.6469, 0.6626, 0.6627], ["O", 0.6658, 0.8456, 0.7898], ["O", 0.9779, 0.6706, 0.6812], ["Sc", 0.9043, 0.0002, 0.7209], ["O", 0.1618, 0.3268, 0.6334], ["Sc", 0.827, 0.0583, 0.8141], ["O", 0.9784, 0.1345, 0.6824], ["Ta", 0.1548, 0.1026, 0.7822], ["Ta", 0.4215, 0.1486, 0.8809], ["O", 0.0832, 0.0684, 0.7434], ["O", 0.3849, 0.7359, 0.7383], ["O", 0.4564, 0.7541, 0.8996], ["O", 0.9868, 0.033, 0.8035], ["Sc", 0.3317, 0.0256, 0.7122], ["Ta", 0.8409, 0.4832, 0.6635], ["O", 0.665, 0.6428, 0.9216], ["Ta", 0.5382, 0.7269, 0.8209], ["O", 0.5539, 0.3304, 0.8004], ["O", 0.3787, 0.2012, 0.75], ["Sc", 0.6365, 0.9431, 0.884], ["Ta", 0.6574, 0.1697, 0.9413], ["O", 0.5127, 0.1799, 0.6898], ["O", 0.3326, 0.1841, 0.6344], ["O", 0.837, 0.1584, 0.6309], ["O", 0.2169, 0.9813, 0.7932], ["O", 0.3258, 0.1862, 0.9634], ["O", 0.5005, 0.5404, 0.7408], ["O", 0.345, 0.6636, 0.9642], ["O", 0.5587, 0.2474, 0.917], ["O", 0.727, 0.2924, 0.7521], ["O", 0.2004, 0.8167, 0.8577], ["O", 0.8329, 0.3508, 0.6889], ["O", 0.9962, 0.0009, 0.6331], ["O", 0.9788, 0.9812, 0.9621], ["O", 0.0018, 0.5291, 0.9638], ["O", 0.5195, 0.0576, 0.7991], ["O", 0.4672, 0.9992, 0.879], ["O", 0.5134, 0.5039, 0.6342], ["Ta", 0.958, 0.3229, 0.7545], ["O", 0.5004, 0.0472, 0.7384], ["O", 0.8523, 0.6722, 0.9649], ["Ta", 0.0508, 0.6993, 0.9408], ["O", 0.6724, 0.344, 0.9651], ["O", 0.5111, 0.712, 0.6809], ["O", 0.1659, 0.3172, 0.9642], ["Sc", 0.5853, 0.4388, 0.935], ["Ta", 0.4384, 0.3453, 0.8291], ["O", 0.2616, 0.3254, 0.8541], ["O", 0.3422, 0.6954, 0.6336], ["O", 0.6775, 0.8442, 0.6327], ["Ta", 0.823, 0.0206, 0.6579], ["O", 0.1423, 0.3473, 0.7479], ["O", 0.6686, 0.8189, 0.9628], ["O", 0.3329, 0.3105, 0.6903], ["O", 0.937, 0.1944, 0.8495], ["O", 0.2377, 0.7522, 0.792], ["Sc", 0.1758, 0.1974, 0.6616], ["O", 0.3838, 0.416, 0.9202], ["Ta", 0.8282, 0.8279, 0.9342], ["O", 0.5317, 0.3436, 0.8668], ["O", 0.4206, 0.6322, 0.789], ["O", 0.717, 0.8408, 0.734], ["O", 0.9652, 0.78, 0.9167]]}, "structure_after_r2scan": {"lattice_angstrom": [[9.228, 5.328, 0.0], [-9.228, 5.328, 0.0], [0.0, 0.0, 45.876]], "sites_fractional": [["Si", 0.9962, 0.499, 0.5979], ["Si", 0.1641, 0.8335, 0.5969], ["Si", 0.9998, 0.9999, 0.5961], ["Si", 0.1653, 0.333, 0.5983], ["Si", 0.3332, 0.6684, 0.5978], ["Si", 0.3323, 0.1674, 0.5982], ["Si", 0.4991, 0.4982, 0.5983], ["Si", 0.666, 0.833, 0.5958], ["Si", 0.5005, 0.9978, 0.5979], ["Si", 0.6674, 0.3345, 0.5976], ["Si", 0.8327, 0.6676, 0.5969], ["Si", 0.8341, 0.1676, 0.5954], ["C", 0.1647, 0.666, 0.5845], ["C", 0.3335, 0.0003, 0.5847], ["C", 0.1662, 0.1665, 0.5837], ["C", 0.3329, 0.5005, 0.5848], ["C", 0.4999, 0.8328, 0.5831], ["C", 0.4996, 0.3323, 0.5842], ["C", 0.6655, 0.6659, 0.5838], ["C", 0.8332, 0.9997, 0.5828], ["C", 0.6659, 0.167, 0.5841], ["C", 0.8319, 0.5008, 0.5836], ["C", 0.9984, 0.8333, 0.583], ["C", 0.0002, 0.3351, 0.5837], ["Si", 0.1661, 0.6662, 0.5429], ["Si", 0.3335, 0.0002, 0.543], ["Si", 0.1668, 0.1666, 0.5426], ["Si", 0.3333, 0.5001, 0.5432], ["Si", 0.4998, 0.833, 0.5424], ["Si", 0.4998, 0.333, 0.5429], ["Si", 0.6661, 0.6661, 0.5426], ["Si", 0.8334, 0.9997, 0.542], ["Si", 0.6661, 0.1668, 0.5427], ["Si", 0.8329, 0.5001, 0.5425], ["Si", 0.9996, 0.8332, 0.5422], ["Si", 0.0004, 0.3341, 0.5426], ["C", 0.1667, 0.5, 0.5289], ["C", 0.3333, 0.8333, 0.5289], ["C", 0.1667, 1.0, 0.5289], ["C", 0.3333, 0.3333, 0.5289], ["C", 0.5, 0.6667, 0.5289], ["C", 0.5, 0.1667, 0.5289], ["C", 0.6667, 0.5, 0.5289], ["C", 0.8333, 0.8333, 0.5289], ["C", 0.6667, 1.0, 0.5289], ["C", 0.8333, 0.3333, 0.5289], ["C", 0.0, 0.6667, 0.5289], ["C", 0.0, 0.1667, 0.5289], ["Si", 0.1667, 0.5, 0.4876], ["Si", 0.3333, 0.8333, 0.4876], ["Si", 0.1667, 1.0, 0.4876], ["Si", 0.3333, 0.3333, 0.4876], ["Si", 0.5, 0.6667, 0.4876], ["Si", 0.5, 0.1667, 0.4876], ["Si", 0.6667, 0.5, 0.4876], ["Si", 0.8333, 0.8333, 0.4876], ["Si", 0.6667, 1.0, 0.4876], ["Si", 0.8333, 0.3333, 0.4876], ["Si", 0.0, 0.6667, 0.4876], ["Si", 0.0, 0.1667, 0.4876], ["C", 0.1667, 0.6667, 0.4738], ["C", 0.3333, 0.0, 0.4738], ["C", 0.1667, 0.1667, 0.4738], ["C", 0.3333, 0.5, 0.4738], ["C", 0.5, 0.8333, 0.4738], ["C", 0.5, 0.3333, 0.4738], ["C", 0.6667, 0.6667, 0.4738], ["C", 0.8333, 0.0, 0.4738], ["C", 0.6667, 0.1667, 0.4738], ["C", 0.8333, 0.5, 0.4738], ["C", 0.0, 0.8333, 0.4738], ["C", 0.0, 0.3333, 0.4738], ["Si", 0.1667, 0.6667, 0.4327], ["Si", 0.3333, 0.0, 0.4327], ["Si", 0.1667, 0.1667, 0.4327], ["Si", 0.3333, 0.5, 0.4327], ["Si", 0.5, 0.8333, 0.4327], ["Si", 0.5, 0.3333, 0.4327], ["Si", 0.6667, 0.6667, 0.4327], ["Si", 0.8333, 0.0, 0.4327], ["Si", 0.6667, 0.1667, 0.4327], ["Si", 0.8333, 0.5, 0.4327], ["Si", 0.0, 0.8333, 0.4327], ["Si", 0.0, 0.3333, 0.4327], ["C", 1.0, 0.5, 0.4191], ["C", 0.1667, 0.8333, 0.4191], ["C", 0.0, 0.0, 0.4191], ["C", 0.1667, 0.3333, 0.4191], ["C", 0.3333, 0.6667, 0.4191], ["C", 0.3333, 0.1667, 0.4191], ["C", 0.5, 0.5, 0.4191], ["C", 0.6667, 0.8333, 0.4191], ["C", 0.5, 1.0, 0.4191], ["C", 0.6667, 0.3333, 0.4191], ["C", 0.8333, 0.6667, 0.4191], ["C", 0.8333, 0.1667, 0.4191], ["Si", 1.0, 0.5, 0.3778], ["Si", 0.1667, 0.8333, 0.3778], ["Si", 0.0, 0.0, 0.3778], ["Si", 0.1667, 0.3333, 0.3778], ["Si", 0.3333, 0.6667, 0.3778], ["Si", 0.3333, 0.1667, 0.3778], ["Si", 0.5, 0.5, 0.3778], ["Si", 0.6667, 0.8333, 0.3778], ["Si", 0.5, 1.0, 0.3778], ["Si", 0.6667, 0.3333, 0.3778], ["Si", 0.8333, 0.6667, 0.3778], ["Si", 0.8333, 0.1667, 0.3778], ["C", 0.1667, 0.6667, 0.3641], ["C", 0.3333, 0.0, 0.3641], ["C", 0.1667, 0.1667, 0.3641], ["C", 0.3333, 0.5, 0.3641], ["C", 0.5, 0.8333, 0.3641], ["C", 0.5, 0.3333, 0.3641], ["C", 0.6667, 0.6667, 0.3641], ["C", 0.8333, 0.0, 0.3641], ["C", 0.6667, 0.1667, 0.3641], ["C", 0.8333, 0.5, 0.3641], ["C", 0.0, 0.8333, 0.3641], ["C", 0.0, 0.3333, 0.3641], ["H", 0.1667, 0.6667, 0.3408], ["H", 0.3333, 0.0, 0.3408], ["H", 0.1667, 0.1667, 0.3408], ["H", 0.3333, 0.5, 0.3408], ["H", 0.5, 0.8333, 0.3408], ["H", 0.5, 0.3333, 0.3408], ["H", 0.6667, 0.6667, 0.3408], ["H", 0.8333, 0.0, 0.3408], ["H", 0.6667, 0.1667, 0.3408], ["H", 0.8333, 0.5, 0.3408], ["H", 0.0, 0.8333, 0.3408], ["H", 0.0, 0.3333, 0.3408], ["Si", 0.0004, 0.5019, 0.9997], ["Si", 0.1693, 0.8355, 0.0019], ["Si", 0.9963, 0.9958, 0.9979], ["Si", 0.1665, 0.3299, 0.9997], ["Si", 0.3341, 0.6636, 0.9994], ["Si", 0.3322, 0.1687, 0.9995], ["Si", 0.5008, 0.4995, 0.002], ["Si", 0.6665, 0.8297, 0.999], ["Si", 0.5007, 0.9987, 0.0004], ["Si", 0.6675, 0.3346, 0.0012], ["Si", 0.8365, 0.6656, 0.0009], ["Si", 0.8326, 0.1696, 0.9999], ["C", 0.1684, 0.667, 0.0135], ["C", 0.3358, 0.0026, 0.0132], ["C", 0.1632, 0.1622, 0.0132], ["C", 0.3319, 0.4973, 0.0141], ["C", 0.501, 0.8322, 0.0129], ["C", 0.4999, 0.3319, 0.0141], ["C", 0.6696, 0.6671, 0.0141], ["C", 0.8323, 0.0001, 0.0121], ["C", 0.6657, 0.1665, 0.0142], ["C", 0.8342, 0.4991, 0.0142], ["C", 0.0012, 0.8342, 0.014], ["C", 0.0013, 0.3349, 0.0127], ["Si", 0.1669, 0.6662, 0.0548], ["Si", 0.3339, 0.0009, 0.0548], ["Si", 0.1656, 0.1653, 0.0545], ["Si", 0.3325, 0.4993, 0.0549], ["Si", 0.5004, 0.8331, 0.0545], ["Si", 0.4997, 0.3326, 0.0551], ["Si", 0.6675, 0.6671, 0.055], ["Si", 0.8331, 0.9999, 0.0541], ["Si", 0.6663, 0.1665, 0.0551], ["Si", 0.8335, 0.4998, 0.0551], ["Si", 0.0, 0.8339, 0.0549], ["Si", 0.0004, 0.3338, 0.0545], ["C", 0.1667, 0.5, 0.0685], ["C", 0.3333, 0.8333, 0.0685], ["C", 0.1667, 1.0, 0.0685], ["C", 0.3333, 0.3333, 0.0685], ["C", 0.5, 0.6667, 0.0685], ["C", 0.5, 0.1667, 0.0685], ["C", 0.6667, 0.5, 0.0685], ["C", 0.8333, 0.8333, 0.0685], ["C", 0.6667, 1.0, 0.0685], ["C", 0.8333, 0.3333, 0.0685], ["C", 0.0, 0.6667, 0.0685], ["C", 0.0, 0.1667, 0.0685], ["Si", 0.1667, 0.5, 0.1098], ["Si", 0.3333, 0.8333, 0.1098], ["Si", 0.1667, 1.0, 0.1098], ["Si", 0.3333, 0.3333, 0.1098], ["Si", 0.5, 0.6667, 0.1098], ["Si", 0.5, 0.1667, 0.1098], ["Si", 0.6667, 0.5, 0.1098], ["Si", 0.8333, 0.8333, 0.1098], ["Si", 0.6667, 1.0, 0.1098], ["Si", 0.8333, 0.3333, 0.1098], ["Si", 0.0, 0.6667, 0.1098], ["Si", 0.0, 0.1667, 0.1098], ["C", 0.1667, 0.6667, 0.1235], ["C", 0.3333, 0.0, 0.1235], ["C", 0.1667, 0.1667, 0.1235], ["C", 0.3333, 0.5, 0.1235], ["C", 0.5, 0.8333, 0.1235], ["C", 0.5, 0.3333, 0.1235], ["C", 0.6667, 0.6667, 0.1235], ["C", 0.8333, 0.0, 0.1235], ["C", 0.6667, 0.1667, 0.1235], ["C", 0.8333, 0.5, 0.1235], ["C", 0.0, 0.8333, 0.1235], ["C", 0.0, 0.3333, 0.1235], ["Si", 0.1667, 0.6667, 0.1647], ["Si", 0.3333, 0.0, 0.1647], ["Si", 0.1667, 0.1667, 0.1647], ["Si", 0.3333, 0.5, 0.1647], ["Si", 0.5, 0.8333, 0.1647], ["Si", 0.5, 0.3333, 0.1647], ["Si", 0.6667, 0.6667, 0.1647], ["Si", 0.8333, 0.0, 0.1647], ["Si", 0.6667, 0.1667, 0.1647], ["Si", 0.8333, 0.5, 0.1647], ["Si", 0.0, 0.8333, 0.1647], ["Si", 0.0, 0.3333, 0.1647], ["C", 1.0, 0.5, 0.1783], ["C", 0.1667, 0.8333, 0.1783], ["C", 0.0, 0.0, 0.1783], ["C", 0.1667, 0.3333, 0.1783], ["C", 0.3333, 0.6667, 0.1783], ["C", 0.3333, 0.1667, 0.1783], ["C", 0.5, 0.5, 0.1783], ["C", 0.6667, 0.8333, 0.1783], ["C", 0.5, 1.0, 0.1783], ["C", 0.6667, 0.3333, 0.1783], ["C", 0.8333, 0.6667, 0.1783], ["C", 0.8333, 0.1667, 0.1783], ["Si", 1.0, 0.5, 0.2195], ["Si", 0.1667, 0.8333, 0.2195], ["Si", 0.0, 0.0, 0.2195], ["Si", 0.1667, 0.3333, 0.2195], ["Si", 0.3333, 0.6667, 0.2195], ["Si", 0.3333, 0.1667, 0.2195], ["Si", 0.5, 0.5, 0.2195], ["Si", 0.6667, 0.8333, 0.2195], ["Si", 0.5, 1.0, 0.2195], ["Si", 0.6667, 0.3333, 0.2195], ["Si", 0.8333, 0.6667, 0.2195], ["Si", 0.8333, 0.1667, 0.2195], ["C", 0.1667, 0.6667, 0.2333], ["C", 0.3333, 0.0, 0.2333], ["C", 0.1667, 0.1667, 0.2333], ["C", 0.3333, 0.5, 0.2333], ["C", 0.5, 0.8333, 0.2333], ["C", 0.5, 0.3333, 0.2333], ["C", 0.6667, 0.6667, 0.2333], ["C", 0.8333, 0.0, 0.2333], ["C", 0.6667, 0.1667, 0.2333], ["C", 0.8333, 0.5, 0.2333], ["C", 0.0, 0.8333, 0.2333], ["C", 0.0, 0.3333, 0.2333], ["H", 0.1667, 0.6667, 0.2566], ["H", 0.3333, 0.0, 0.2566], ["H", 0.1667, 0.1667, 0.2566], ["H", 0.3333, 0.5, 0.2566], ["H", 0.5, 0.8333, 0.2566], ["H", 0.5, 0.3333, 0.2566], ["H", 0.6667, 0.6667, 0.2566], ["H", 0.8333, 0.0, 0.2566], ["H", 0.6667, 0.1667, 0.2566], ["H", 0.8333, 0.5, 0.2566], ["H", 0.0, 0.8333, 0.2566], ["H", 0.0, 0.3333, 0.2566], ["Sc", 0.6645, 0.1532, 0.7124], ["O", 0.837, 0.6753, 0.6333], ["O", 0.1433, 0.9859, 0.6839], ["O", 0.1436, 0.8356, 0.6324], ["O", 0.2746, 0.2629, 0.799], ["Sc", 0.4966, 0.3024, 0.6637], ["O", 0.4008, 0.7411, 0.8425], ["O", 0.1729, 0.8394, 0.9656], ["O", 0.0749, 0.2179, 0.9075], ["Ta", 0.0132, 0.8301, 0.6612], ["O", 0.7889, 0.9075, 0.9056], ["O", 0.2589, 0.1005, 0.9069], ["O", 0.675, 0.4921, 0.6786], ["O", 0.1711, 0.6831, 0.9139], ["Ta", 0.5398, 0.7053, 0.7543], ["O", 0.1489, 0.4919, 0.8703], ["O", 0.8522, 0.1436, 0.7285], ["O", 0.3361, 0.0947, 0.8428], ["O", 0.3355, 0.8505, 0.686], ["O", 0.8397, 0.8445, 0.6778], ["O", 0.6645, 0.9953, 0.6803], ["O", 0.9142, 0.1941, 0.7897], ["O", 0.6751, 0.3423, 0.6338], ["Ta", 0.4574, 0.8287, 0.6623], ["O", 0.1702, 0.8181, 0.7364], ["O", 0.8181, 0.1828, 0.9645], ["O", 0.028, 0.4944, 0.7522], ["O", 0.9737, 0.4912, 0.6333], ["Ta", 0.5187, 0.1385, 0.7718], ["Sc", 0.3245, 0.898, 0.8214], ["Ta", 0.1963, 0.6838, 0.7549], ["Ta", 0.2227, 0.2265, 0.9334], ["O", 0.5094, 0.0059, 0.9638], ["Ta", 0.0941, 0.2903, 0.8694], ["O", 0.7069, 0.0982, 0.9097], ["Ta", 0.2704, 0.695, 0.8768], ["O", 0.5059, 0.5009, 0.9669], ["O", 0.685, 0.8761, 0.8444], ["Sc", 0.3404, 0.34, 0.7315], ["O", 0.524, 0.5258, 0.8323], ["Sc", 0.4742, 0.6399, 0.9373], ["O", 0.5049, 0.9847, 0.6331], ["Sc", 0.6435, 0.6521, 0.6619], ["O", 0.6739, 0.8072, 0.7907], ["O", 0.9745, 0.6613, 0.6807], ["Sc", 0.896, 0.9779, 0.7194], ["O", 0.1598, 0.3217, 0.6332], ["Sc", 0.8456, 0.0152, 0.8151], ["O", 0.9759, 0.1245, 0.6821], ["Ta", 0.1637, 0.0786, 0.7807], ["Ta", 0.412, 0.1267, 0.8819], ["O", 0.0535, 0.0194, 0.7459], ["O", 0.3718, 0.7043, 0.7392], ["O", 0.4514, 0.7349, 0.9002], ["O", 0.0117, 0.99, 0.807], ["Sc", 0.3187, 0.9996, 0.712], ["Ta", 0.8368, 0.4726, 0.6635], ["O", 0.6626, 0.6283, 0.9222], ["Ta", 0.5364, 0.7017, 0.8219], ["O", 0.5358, 0.2894, 0.8008], ["O", 0.362, 0.1772, 0.7474], ["Sc", 0.6271, 0.9218, 0.8832], ["Ta", 0.6549, 0.1571, 0.9417], ["O", 0.503, 0.1633, 0.691], ["O", 0.3299, 0.1765, 0.6341], ["O", 0.8358, 0.1546, 0.6311], ["O", 0.2766, 0.9965, 0.7887], ["O", 0.3278, 0.1807, 0.9637], ["O", 0.5121, 0.5294, 0.7428], ["O", 0.3426, 0.658, 0.9644], ["O", 0.5556, 0.2324, 0.9166], ["O", 0.7038, 0.2501, 0.7551], ["O", 0.1931, 0.7865, 0.857], ["O", 0.8208, 0.3362, 0.6886], ["O", 0.9929, 0.9939, 0.633], ["O", 0.9791, 0.9774, 0.9617], ["O", 0.9997, 0.5217, 0.9638], ["O", 0.5254, 0.0181, 0.8006], ["O", 0.46, 0.9795, 0.879], ["O", 0.5109, 0.497, 0.6337], ["Ta", 0.9657, 0.2902, 0.755], ["O", 0.4825, 0.0134, 0.7383], ["O", 0.8551, 0.6698, 0.9652], ["Ta", 0.049, 0.6924, 0.9412], ["O", 0.6687, 0.3355, 0.9648], ["O", 0.5077, 0.7013, 0.6802], ["O", 0.1647, 0.3118, 0.9642], ["Sc", 0.5753, 0.4215, 0.9349], ["Ta", 0.4255, 0.3134, 0.829], ["O", 0.2525, 0.295, 0.8547], ["O", 0.3411, 0.6884, 0.6331], ["O", 0.6743, 0.8382, 0.6325], ["Ta", 0.8198, 0.0148, 0.6575], ["O", 0.1469, 0.3126, 0.7471], ["O", 0.6665, 0.8111, 0.9628], ["O", 0.3347, 0.3058, 0.6889], ["O", 0.9323, 0.1636, 0.8494], ["O", 0.2192, 0.731, 0.7932], ["Sc", 0.1731, 0.1918, 0.6609], ["O", 0.3756, 0.3978, 0.9201], ["Ta", 0.8247, 0.8157, 0.9343], ["O", 0.5224, 0.3177, 0.8664], ["O", 0.4123, 0.6275, 0.7902], ["O", 0.701, 0.8369, 0.7334], ["O", 0.9653, 0.7739, 0.9167]]}, "definitions": "The barrier for holes is the channel's valence edge less the insulator's, and that for electrons is the insulator's conduction edge less the channel's. By our own rule, the glass's valence edge passes over one filled level for every 20 anions, which in oxides usually puts it 0.2 to 0.7 eV under the highest, and with nitrogen can put it further. Its conduction edge passes over up to as many empty levels that are spread over fewer than ten atoms.", "run_times": ["r²SCAN and HSE06 on the channel's crystal (8 atoms): 8 s on 16 vCPUs (Intel Xeon).", "melt, quench and vibrations of the glass with PET-MAD, 6 runs (99 atoms): 2,067 to 2,148 s each on 4 vCPUs (AMD EPYC).", "r²SCAN relaxation of the glass in the DFT code, 6 runs (99 atoms): 135 to 538 s each on 16 vCPUs (AMD EPYC, Intel Xeon).", "levels of the glass in the DFT code, once with HSE06 and twice with dielectric-dependent PBE0, 6 runs (99 atoms): 218 to 419 s each on 16 vCPUs (AMD EPYC).", "melt and quench of the insulator on the channel with PET-MAD, 10 runs (273 atoms): 641 to 1,778 s each on 16 vCPUs (AMD EPYC, Intel Xeon).", "r²SCAN relaxation of the stack in the DFT code, 10 runs (369 atoms): 207 to 399 s each on 16 vCPUs (AMD EPYC, Intel Xeon)."]}